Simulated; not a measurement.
{"formula": "CaAl4O7", "space_group": "C2/c", "property": "a structure, formation energy and energy above competing phases from up to four learned potentials", "method": {"name": "a look by learned potentials, starting from the crystal as relaxed in r²SCAN", "program": "UPET 0.3.1; MACE 0.3.16; ASE 3.30", "run_in": "the learned potential PET-MAD", "as_run": ["Learned potentials relaxed the crystal again, with its symmetry kept, so the structure and all values here come from their relaxations and not from DFT's. They give no moments and no gap. This is PET-MAD's structure."], "in_general": "Up to four learned potentials, and not DFT, relax the crystal, its elements and its likeliest competing phases: PET-MAD 1.6 and PET-OMATPES, which learned r²SCAN, and PET-OMat and MACE-MPA-0, which learned PBE. The first that suits it gives the values. None has dispersion or tells magnetic orders apart. For nine in ten dense, nonmagnetic crystals, volume was within 1% of r²SCAN's, and energy above competing phases within 25 meV per atom. ASE relaxes each structure, and our own scripts compare their energies. A gas is taken as a solid, with a fixed correction to r²SCAN's gas in the potentials that learned that functional."}, "notes": ["potential | learned from | space group | volume (Å³ per atom) | formation energy (eV per atom) | height above the lowest mixture (meV per atom)", "Fixed settings of the potentials' relaxations of a crystal and its competing phases, unless a run says otherwise: BFGS moves the atoms and the cell together, in steps of up to 0.15 Å, until the forces are under 0.003 eV/Å or ten energies in a row lie within 0.04 meV per atom. It stops after 300 steps, or fewer in a cell of over 20 atoms, and has then settled only if its energy moved by under 2 meV per atom in the last fifth of those steps."], "values": {"volume_in_a_learned_potential_at_its_own_relaxed_structure_in_Å³_per_atom": 12.45, "formation_energy_in_a_learned_potential_at_its_own_relaxed_structures_in_eV_per_atom": -3.316, "energy_above_competing_phases_in_a_learned_potential_at_its_own_relaxed_structures_in_meV_per_atom": -2}, "structure": {"cell": {"a": 12.855, "b": 8.876, "c": 5.449, "beta": 106.51}, "sites": [["Ca", "4e", 0, 0.1937, 0.25], ["Al", "8f", 0.1204, 0.4405, 0.7442], ["Al", "8f", 0.1632, 0.0861, 0.8038], ["O", "4e", 0, 0.4681, 0.25], ["O", "8f", 0.1152, 0.0532, 0.0689], ["O", "8f", 0.1185, 0.2549, 0.6489], ["O", "8f", 0.1929, 0.4436, 0.0808]], "relaxed_in": "r²SCAN", "starting_structure": "a measured one from the Crystallography Open Database"}, "notes_on_the_results": {"notes": ["Learned potentials relaxed the crystal again, with its symmetry kept, so the structure and all values here come from their relaxations and not from DFT's. They give no moments and no gap. This is PET-MAD's structure.", "Relaxed CaAl₄O₇: space group C2/c, 24 atoms in the primitive cell, 12.45 Å³ per atom, 2.89 g/cm³", "{\"group\": \"C2/c\", \"cell\": {\"a\": 12.881, \"b\": 8.887, \"c\": 5.451, \"beta\": 106.68}, \"sites\": [[\"Ca\", \"4e\", 0, 0.1921, 0.25], [\"Al\", \"8f\", 0.1201, 0.4405, 0.7429], [\"Al\", \"8f\", 0.1634, 0.0861, 0.8045], [\"O\", \"4e\", 0, 0.4676, 0.25], [\"O\", \"8f\", 0.1151, 0.0527, 0.0685], [\"O\", \"8f\", 0.1182, 0.2547, 0.6496], [\"O\", \"8f\", 0.1928, 0.444, 0.08]]}", "Neighbours: Ca has 7 O (5 at 2.34 to 2.45 and 2 at 2.91 Å). Al1 and Al2 have 4 O at 1.73 to 1.81 Å [AlO₄ tetrahedron, angles 100 to 121°]. O1 and O3 have 2 Al at 1.73 to 1.76 Å (125 to 135° apart) and 1 Ca at 2.34 to 2.45 Å. O2 has 2 Al at 1.75 and 1.76 Å (126° apart) and 2 Ca at 2.36 and 2.91 Å. O4 has 3 Al (1 at 1.79, 1 at 1.80 and 1 at 1.81 Å). The shortest Al–Al distance is 2.92 Å and Ca–Al 3.20 Å.", "PET-MAD | r²SCAN | C2/c | 12.45 | −3.316 | −2", "PET-OMATPES | r²SCAN | C2/c | 12.44 | −3.323 | 7", "PET-OMat | PBE | C2/c | 12.78 | −3.057 | −23", "MACE-MPA-0 | PBE | C2/c | 12.83 | −3.008 | −23", "Each potential's energies are on its own scale. It relaxed the elements too, and the listed phases that were likeliest to compete: 15 compounds of other formulas. In PET-MAD the energy above these competing phases is −2 meV per atom, which is the height above the mixture.", "In PET-MAD, the lowest mixture is 53% CaAl₁₂O₁₉ (from the Materials Project, space group P6_3mc) and 47% CaAl₂O₄ (from the Materials Project, space group P2_1/m), by atoms. In PET-OMATPES, it is 58% CaAl₂O₄ (from the Materials Project, space group P2_1/m) and 42% Al₂O₃ (from the Materials Project, space group R-3c), by atoms. In PET-OMat and MACE-MPA-0, it is 58% CaAl₂O₄ (space group P2_1/c) and 42% Al₂O₃ (from the Materials Project, space group R-3c), by atoms.", "Relaxing the crystal took 13 steps in PET-MAD, 13 steps in PET-OMATPES (from PET-MAD's result), 20 steps in PET-OMat and 17 steps in MACE-MPA-0."]}, "run_times": {"this_calculation": ["The learned potentials MACE-MPA-0, PET-MAD, PET-OMat and PET-OMATPES, relaxation in each, 21 runs: from 16 s (1 atom) to 1.8 min (84 atoms) on 4 vCPUs, summing to 19 min."]}}